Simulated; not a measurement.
{"formula": "Sr4MgRh3O12", "space_group": "Im-3m", "property": "relaxed structure and formation energy", "method": {"name": "r²SCAN", "program": "dft", "known_error": "On oxides and halides in our tests, it missed measured formation enthalpies by 0.07 eV per atom and volumes by 1% on average. Its competing phases and elements may have used any of our builds. Put on one zero, their energies agreed within 0.13 meV per atom in nine of ten, but about one magnetic run in fifty ended in another state."}, "notes": ["A learned potential took the relaxation's first steps, and DFT finished it. No distortion of lower symmetry was looked for, except any that an order of spins or orbitals brings, so the crystal may be unstable against one.", "The hull is built from a list of measured and predicted phases of these elements, in the same method. Most of those were relaxed by a learned potential and then loosely by DFT, which in a few left the potential's cell as it was.", "In our tests the cohesive energies of 22 transition metals missed by 0.4 eV per atom on average, and a compound carries its elements' errors in proportion.", "The states at the Fermi level are averaged over about 0.1 eV.", "A label such as O1 counts that element's sites, in the structure's order.", "The formation energy is relative to fcc Sr (ferromagnetic in r²SCAN, unlike the real metal; the moments lower that metal by about 8 meV per Sr atom), hcp Mg, fcc Rh and O₂ molecules.", "Our list of phases has no other structure of this formula, so none was compared.", "Without a U, r²SCAN can turn an insulating oxide or halide with moments into a metal.", "The calculation leaves out spin–orbit coupling, which is strong on Rh, and can change or remove the moments, and with them the order and any gap.", "r²SCAN can give a metal moments that are too large, or that the real one lacks, and can choose the wrong order."], "values": {"formation_energy_eV_per_atom": -1.989, "energy_above_hull_meV_per_atom": 37, "cohesive_energy_eV_per_atom": 4.95, "band_gap_eV": 0.0, "states_at_fermi_level_per_eV_per_atom": 0.31, "unenhanced_sommerfeld_coefficient_mJ_per_K2_per_mol_of_atoms": 0.74, "density_g_per_cm3": 5.96, "volume_Å3_per_atom": 12.21, "magnetic_order": "ferromagnetic", "kind_of_order_is_decided_in_this_method": true, "net_moment_μB_per_formula_unit": 6.12, "dimensions_of_bonding": 3, "is_polar": false, "nearest_neighbours_Å": {"Rh–O": 1.91, "Mg–O": 2.02, "Sr–O": 2.78}, "neighbours": {"Sr": "12 O at 2.78 Å [SrO₁₂ cuboctahedron]", "Mg": "6 O at 2.02 Å [MgO₆ octahedron]", "Rh": "6 O (2 at 1.91 and 4 at 1.97 Å) [RhO₆ octahedron]", "O1": "2 Rh at 1.97 Å (180° apart) and 4 Sr at 2.78 Å", "O2": "1 Rh at 1.91 Å, 1 Mg at 2.02 Å and 4 Sr at 2.78 Å"}, "shortest_distances_of_other_pairs_Å": {"Sr–Mg": 3.41, "Sr–Rh": 3.41, "Sr–Sr": 3.94, "Mg–Rh": 3.94, "Rh–Rh": 3.94}, "lowest_mixture_of_other_formulas": [{"formula": "SrRhO3", "space_group": "Cmcm", "share_of_atoms": 0.5, "formation_energy_eV_per_atom": -1.853, "structure_is_by_analogy": true}, {"formula": "Sr2MgRhO6", "space_group": "P2_1/c", "share_of_atoms": 0.5, "formation_energy_eV_per_atom": -2.199, "structure_is_from": "Alexandria"}], "energy_above_that_mixture_meV_per_atom": 37}, "structure": {"cell": {"a": 7.874}, "sites": [["Sr", "8c", 0.25, 0.25, 0.25], ["Mg", "2a", 0, 0, 0], ["Rh", "6b", 0, 0.5, 0.5], ["O", "12d", 0.25, 0, 0.5], ["O", "12e", 0.257, 0, 0]], "relaxed_in": "r²SCAN", "before_relaxation": {"source": "a calculated one from the Alexandria database", "space_group": "Im-3m", "cell": {"a": 7.988}, "sites": [["Sr", "8c", 0.25, 0.25, 0.25], ["Mg", "2a", 0, 0, 0], ["Rh", "6b", 0, 0.5, 0.5], ["O", "12d", 0.25, 0, 0.5], ["O", "12e", 0.2558, 0, 0]]}}, "notes_on_the_results": {"notes": ["Through its 12 O, Sr shares faces with 6 Sr, 2 Mg and 6 Rh, and corners with 12 Sr. Through its 6 O, Mg shares faces with 8 Sr, and corners with 6 Rh. Through its 6 O, Rh shares faces with 8 Sr, and corners with 2 Mg and 4 Rh (Rh–O–Rh 180°)."]}, "run_times": {"relaxation_and_ground_state": ["The learned potential PET-MAD, first guess at the structure, which DFT may not use (20 atoms): 13 s on 4 vCPUs (AMD EPYC).", "r²SCAN single point, 13 runs (20 atoms): from 12 s (32 k-points, spin-polarised) to 45 s (4×4×4 k-mesh, spin-polarised, light settings) on 4 vCPUs (Intel Xeon), summing to 6.2 min.", "r²SCAN single point, 9 runs (spin-polarised): from 8 s (20 atoms, 4×4×4 k-mesh, light settings) to 2.1 min (40 atoms, 240 k-points) on 16 vCPUs (AMD EPYC), summing to 5.5 min.", "r²SCAN relaxation, 3 runs (spin-polarised): from 12 s (20 atoms, 6×6×6 k-mesh, 5 steps) to 77 s (40 atoms, 96 k-points, 7 steps) on 16 vCPUs, summing to 2.5 min.", "r²SCAN single point with band energies, 2 runs (20 atoms, 8×8×8 k-mesh, spin-polarised): 15 s (bands at 21 k-points) and 16 s (bands at 50 k-points) on 16 vCPUs (AMD EPYC).", "Together these used 2.7 vCPU-hours."]}}